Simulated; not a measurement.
{"formula": "TiV4Mn5", "space_group": "P4/mmm", "property": "optical response and colour of a metal", "method": {"name": "r²SCAN", "program": "dft", "known_error": "In our tests on 21 metals, its reflectance near 633 nm missed the measured one by 4 percentage points in the median, but by 19 to 28 in copper, TiN and AuAl₂, and in an earlier test by 38 in VN."}, "notes": ["The spectrum is that of independent particles, without local fields or spin–orbit coupling. The free electrons' damping isn't calculated, but taken as 0.1 eV. The transitions between bands are smeared by 0.1 eV, and their lifetimes, which would smooth peaks and dips, are left out.", "A reflectance is a flat surface's at normal incidence, and the colour is that of its mirror reflection in daylight. They and ε are means over polarisations. The film is free-standing and has that mean ε, and the sunlight is AM1.5G. The sphere is far smaller than the wavelength, and a value for a range is a mean over photon energy. The dip is the lowest clear local minimum from 390 to 750 nm, and its place is only rough.", "These are the figures of the magnetic order that is given, and can change much with that order. The plasma energy and colour can be far off if the moments are false.", "The lowest plasmon is taken as the first energy at which ε₁ rises through zero with an ε₂ under 2, or under 5 if that zero is sharp. The strongest peak of energy loss can lie far higher. Over 8 eV ε₁ often grazes zero, so the plasmon can be many eV wide, and another zero could have counted. Its energy hasn't been tested against measurement.", "The remaining notes are on the crystal's structure and ground state.", "r²SCAN can give a metal moments that are too large, or that the real one lacks, and can choose the wrong order.", "r²SCAN's large moments on V made several metals' volumes over 5% too large in our tests."], "structure": {"cell": {"a": 2.968, "c": 14.949}, "sites": [["Ti", "1a", 0, 0, 0], ["V", "2g", 0, 0, 0.2005], ["V", "2g", 0, 0, 0.4003], ["Mn", "1d", 0.5, 0.5, 0.5], ["Mn", "2h", 0.5, 0.5, 0.1066], ["Mn", "2h", 0.5, 0.5, 0.3021]], "relaxed_in": "r²SCAN", "starting_structure": "a calculated one from the Open Quantum Materials Database"}, "values": {"unscreened_plasma_energy_of_free_electrons_eV": 3.85, "least_unscreened_plasma_energy_over_polarisations_eV": 3.6, "polarisation_of_plasmon_and_onset": "none, as they are those of the mean ε", "lowest_plasmon_eV": 16.37, "interband_onset_eV": null, "reflectance_percent": {"450 nm": 48, "550 nm": 47, "633 nm": 48, "650 nm": 49}, "permittivity_at_633_nm": {"ε1": 4.8, "ε2": 18}, "dip_in_reflectance": {"wavelength_nm": 530, "reflectance_percent": 47}, "interband_ε2": {"0.5 eV": 52, "0.75 eV": 45, "1 eV": 36, "1.25 eV": 26, "1.5 eV": 25, "2 eV": 18, "3 eV": 22, "5 eV": 9.7}, "colour_CIELAB": {"L*": 74, "a*": 1, "b*": -1, "C*": 2}, "sunlight_absorbed_by_an_opaque_piece_percent": 44, "daylight_through_a_10_nm_film_percent": 25, "width_of_hyperbolic_range_eV": 0.0, "absorption_of_a_small_sphere_in_water_um2_per_um3": {"400 to 700 nm": 10, "700 to 1350 nm": 5.4}, "mean_interband_ε2_from_800_to_2500_nm": 36}, "ground_state": {"method": "r²SCAN", "program": "dft", "energy_above_hull_meV_per_atom": 0, "magnetic_order": "ferrimagnetic"}, "notes_on_the_results": {"notes": ["The free electrons' plasma energy is 3.85 eV (4.0 across c and 3.6 along c). The mean ε₁ first rises through zero at 1.22 eV, but with an ε₂ of 27 that is too damped to count as a plasmon. The lowest zero that is sharp, or has little loss, is the plasmon at 16.37 eV.", "Up to 8 eV, the mean ε₂ of the transitions between bands has local peaks of 25 at 3.3 eV and 4.8 at 7.4 eV. It is already over 1 at 0.3 eV, the lowest energy that is looked at, so no onset is given. A clear window, in which it stays under 1 just above the plasmon, is looked for only where the plasmon lies under 5 eV.", "The absorption of a small sphere of it in water has no strong, clear peak between 0.5 and 5 eV, but rises to 42 μm² per μm³ by 5 eV. The sphere's plasmon needs ε₁ near −3.5 and a small ε₂."]}, "run_times": {"this_property": ["r²SCAN single point with independent-particle optics (10 atoms, 676 k-points, 92 empty bands, k·p interpolation between the k-points, spin-polarised): 86 min on 4 vCPUs (AMD EPYC)."]}}